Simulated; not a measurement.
{"series": "Responses to fields and strains: HfO2 with n Ti on cation sites, in a cell of 32 formula units, stress-free", "what_changes": "the number n", "about": "These values are gathered from the members' own records, and the series may have further members that aren't given here. A pair of members is compared in the methods that have both. The methods disagree on it if two put it in opposite orders, each by more than any stated margin, and it's otherwise too close to tell if one is within that margin. Signs are counted likewise. A percentage is null where the mean size is within the margin. Agreement between methods doesn't show that they're right.", "quantities": [{"quantity": "the polar phase's mean static permittivity", "methods_and_checks": ["DFT, for one domain at 0 K, from structures that the learned potential PET-MAD proposed. Each functional has its own relaxations. Against measurements, the static permittivity of stress-free cells in r²SCAN+rVV10 had errors of −31 to +145% (8 values) in HfO2 and its alloys and −11 to +27% (6 values) in ZrO2 and its alloys."], "members": [{"member": "n = 0 (Hf32O64)", "r²SCAN+rVV10": 20.9, "r²SCAN": 21.6, "PBEsol": 22.3, "LDA": 21.1, "HSE06": 20.8}, {"member": "n = 1 (Hf31TiO64)", "r²SCAN+rVV10": 22.0, "r²SCAN": 22.9, "PBEsol": 23.4, "LDA": 22.0, "HSE06": 22.1}, {"member": "n = 2 (Hf30Ti2O64)", "r²SCAN+rVV10": 23.0, "r²SCAN": 24.1, "PBEsol": 24.5, "LDA": 22.8, "HSE06": 23.2}, {"member": "n = 3 (Hf29Ti3O64)", "r²SCAN+rVV10": 24.6, "r²SCAN": 25.6, "PBEsol": 26.2, "LDA": 24.0, "HSE06": 24.3}, {"member": "n = 4 (Hf28Ti4O64)", "r²SCAN+rVV10": 25.2, "r²SCAN": 27.0, "PBEsol": 26.8, "LDA": 24.5, "HSE06": 28.0}, {"member": "n = 6 (Hf26Ti6O64)", "r²SCAN+rVV10": 27.3, "r²SCAN": 31.3, "PBEsol": 28.9, "LDA": 26.2, "HSE06": 28.8}, {"member": "n = 8 (Hf24Ti8O64)", "r²SCAN+rVV10": 29.9, "PBEsol": 31.7, "LDA": 28.3}, {"member": "n = 12 (Hf20Ti12O64)", "note": "No value in r²SCAN+rVV10. It relaxed to a structure nearer to the Pbcn phase."}], "agreement": {"margin": 0.3, "all methods": {"on_each_member's_sign": {"agree": 7, "disagree": 0}, "on_each_pair's_order": {"agree": 21, "disagree": 0}}, "PBEsol against r²SCAN+rVV10": {"on_each_member's_sign": {"agree": 7, "disagree": 0}, "on_each_pair's_order": {"agree": 21, "disagree": 0}, "mean_difference": 1.56, "mean_absolute_difference_as_percent_of_the_mean_size": 6.3, "mean_absolute_difference_in_changes_between_members_as_percent_of_their_mean_size": 4.3}, "LDA against r²SCAN+rVV10": {"on_each_member's_sign": {"agree": 7, "disagree": 0}, "on_each_pair's_order": {"agree": 21, "disagree": 0}, "mean_difference": -0.571, "mean_absolute_difference_as_percent_of_the_mean_size": 2.5, "mean_absolute_difference_in_changes_between_members_as_percent_of_their_mean_size": 20.4}, "r²SCAN against r²SCAN+rVV10": {"on_each_member's_sign": {"agree": 6, "disagree": 0}, "on_each_pair's_order": {"agree": 15, "disagree": 0}, "mean_difference": 1.58, "mean_absolute_difference_as_percent_of_the_mean_size": 6.6, "mean_absolute_difference_in_changes_between_members_as_percent_of_their_mean_size": 44.7}, "HSE06 against r²SCAN+rVV10": {"on_each_member's_sign": {"agree": 6, "disagree": 0}, "on_each_pair's_order": {"agree": 15, "disagree": 0}, "mean_difference": 0.7, "mean_absolute_difference_as_percent_of_the_mean_size": 3.5}}}, {"quantity": "the polar phase's e33, in C/m²", "methods_and_checks": ["DFT, for one domain at 0 K, from structures that the learned potential PET-MAD proposed. Each functional has its own relaxations. Signs are for an axis along the polarisation, as counted from the fluorite structure. This quantity wasn't checked against measurements in HfO2 or ZrO2."], "members": [{"member": "n = 0 (Hf32O64)", "r²SCAN+rVV10": -1.4, "r²SCAN": -1.27, "PBEsol": -1.34, "LDA": -1.47, "HSE06": -1.3}, {"member": "n = 1 (Hf31TiO64)", "r²SCAN+rVV10": -1.47, "r²SCAN": -1.43, "PBEsol": -1.4, "LDA": -1.49, "HSE06": -1.53}, {"member": "n = 2 (Hf30Ti2O64)", "r²SCAN+rVV10": -1.55, "r²SCAN": -1.6, "PBEsol": -1.48, "LDA": -1.51, "HSE06": -1.71}, {"member": "n = 3 (Hf29Ti3O64)", "r²SCAN+rVV10": -2.06, "r²SCAN": -2.06, "PBEsol": -1.99, "LDA": -1.75, "HSE06": -1.8}, {"member": "n = 4 (Hf28Ti4O64)", "r²SCAN+rVV10": -1.84, "r²SCAN": -2.1, "PBEsol": -1.74, "LDA": -1.57, "HSE06": -2.56}, {"member": "n = 6 (Hf26Ti6O64)", "r²SCAN+rVV10": -2.02, "r²SCAN": -2.94, "PBEsol": -1.86, "LDA": -1.62, "HSE06": -2.87}, {"member": "n = 8 (Hf24Ti8O64)", "r²SCAN+rVV10": -2.07, "PBEsol": -1.86, "LDA": -1.57}, {"member": "n = 12 (Hf20Ti12O64)", "note": "No value in r²SCAN+rVV10. It relaxed to a structure nearer to the Pbcn phase."}], "agreement": {"margin": 0.015, "all methods": {"on_each_member's_sign": {"agree": 7, "disagree": 0}, "on_each_pair's_order": {"agree": 16, "disagree": 3, "too_close_to_tell": 2}}, "PBEsol against r²SCAN+rVV10": {"on_each_member's_sign": {"agree": 7, "disagree": 0}, "on_each_pair's_order": {"agree": 19, "disagree": 0, "too_close_to_tell": 2}, "mean_difference": 0.106, "mean_absolute_difference_as_percent_of_the_mean_size": 6.0, "mean_absolute_difference_in_changes_between_members_as_percent_of_their_mean_size": 18.0}, "LDA against r²SCAN+rVV10": {"on_each_member's_sign": {"agree": 7, "disagree": 0}, "on_each_pair's_order": {"agree": 18, "disagree": 1, "too_close_to_tell": 2}, "mean_difference": 0.204, "mean_absolute_difference_as_percent_of_the_mean_size": 13.0, "mean_absolute_difference_in_changes_between_members_as_percent_of_their_mean_size": 77.0}, "r²SCAN against r²SCAN+rVV10": {"on_each_member's_sign": {"agree": 6, "disagree": 0}, "on_each_pair's_order": {"agree": 13, "disagree": 2}, "mean_difference": -0.177, "mean_absolute_difference_as_percent_of_the_mean_size": 13.5, "mean_absolute_difference_in_changes_between_members_as_percent_of_their_mean_size": 118.3}, "HSE06 against r²SCAN+rVV10": {"on_each_member's_sign": {"agree": 6, "disagree": 0}, "on_each_pair's_order": {"agree": 13, "disagree": 2}, "mean_difference": -0.238, "mean_absolute_difference_as_percent_of_the_mean_size": 20.8, "mean_absolute_difference_in_changes_between_members_as_percent_of_their_mean_size": 154.8}}}, {"quantity": "the polar phase's d33 with its plane clamped, in pm/V", "methods_and_checks": ["DFT, for one domain at 0 K, from structures that the learned potential PET-MAD proposed. Each functional has its own relaxations. Signs are for an axis along the polarisation, as counted from the fluorite structure. This quantity wasn't checked against measurements in HfO2 or ZrO2."], "members": [{"member": "n = 0 (Hf32O64)", "r²SCAN+rVV10": -3.42, "r²SCAN": -3.1, "PBEsol": -3.42, "LDA": -3.64, "HSE06": -3.11}, {"member": "n = 1 (Hf31TiO64)", "r²SCAN+rVV10": -3.65, "r²SCAN": -3.56, "PBEsol": -3.64, "LDA": -3.71, "HSE06": -3.84}, {"member": "n = 2 (Hf30Ti2O64)", "r²SCAN+rVV10": -3.9, "r²SCAN": -4.08, "PBEsol": -3.88, "LDA": -3.79, "HSE06": -4.42}, {"member": "n = 3 (Hf29Ti3O64)", "r²SCAN+rVV10": -5.49, "r²SCAN": -5.58, "PBEsol": -5.57, "LDA": -4.49, "HSE06": -4.71}, {"member": "n = 4 (Hf28Ti4O64)", "r²SCAN+rVV10": -4.8, "r²SCAN": -5.69, "PBEsol": -4.78, "LDA": -3.99, "HSE06": -6.94}, {"member": "n = 6 (Hf26Ti6O64)", "note": "Its own record lists a doubt. The polar phase's softest strain has a modulus of 73 GPa in r²SCAN+rVV10, 44 GPa in r²SCAN, 68 GPa in PBEsol, 88 GPa in LDA and 19 GPa in HSE06, so the constants d that involve it are uncertain.", "r²SCAN+rVV10": -5.53, "r²SCAN": -8.99, "PBEsol": -5.28, "LDA": -4.2, "HSE06": -8.53}, {"member": "n = 8 (Hf24Ti8O64)", "r²SCAN+rVV10": -5.48, "PBEsol": -5.14, "LDA": -3.99}, {"member": "n = 12 (Hf20Ti12O64)", "note": "No value in r²SCAN+rVV10. It relaxed to a structure nearer to the Pbcn phase."}], "agreement": {"margin": 0.05, "all methods": {"on_each_member's_sign": {"agree": 7, "disagree": 0}, "on_each_pair's_order": {"agree": 16, "disagree": 2, "too_close_to_tell": 3}}, "PBEsol against r²SCAN+rVV10": {"on_each_member's_sign": {"agree": 7, "disagree": 0}, "on_each_pair's_order": {"agree": 18, "disagree": 0, "too_close_to_tell": 3}, "mean_difference": 0.08, "mean_absolute_difference_as_percent_of_the_mean_size": 2.2, "mean_absolute_difference_in_changes_between_members_as_percent_of_their_mean_size": 15.3}, "LDA against r²SCAN+rVV10": {"on_each_member's_sign": {"agree": 7, "disagree": 0}, "on_each_pair's_order": {"agree": 17, "disagree": 0, "too_close_to_tell": 4}, "mean_difference": 0.637, "mean_absolute_difference_as_percent_of_the_mean_size": 15.6, "mean_absolute_difference_in_changes_between_members_as_percent_of_their_mean_size": 75.9}, "r²SCAN against r²SCAN+rVV10": {"on_each_member's_sign": {"agree": 6, "disagree": 0}, "on_each_pair's_order": {"agree": 13, "disagree": 1, "too_close_to_tell": 1}, "mean_difference": -0.702, "mean_absolute_difference_as_percent_of_the_mean_size": 18.8, "mean_absolute_difference_in_changes_between_members_as_percent_of_their_mean_size": 129.2}, "HSE06 against r²SCAN+rVV10": {"on_each_member's_sign": {"agree": 6, "disagree": 0}, "on_each_pair's_order": {"agree": 13, "disagree": 1, "too_close_to_tell": 1}, "mean_difference": -0.793, "mean_absolute_difference_as_percent_of_the_mean_size": 25.9, "mean_absolute_difference_in_changes_between_members_as_percent_of_their_mean_size": 156.6}}}, {"quantity": "the tetragonal phase's mean static permittivity", "methods_and_checks": ["DFT, for one domain at 0 K, from structures that the learned potential PET-MAD proposed. Each functional has its own relaxations. Against measurements, the static permittivity of stress-free cells in r²SCAN+rVV10 had errors of −31 to +145% (8 values) in HfO2 and its alloys and −11 to +27% (6 values) in ZrO2 and its alloys."], "members": [{"member": "n = 0 (Hf32O64)", "r²SCAN+rVV10": 79.6, "r²SCAN": 122.1, "PBEsol": 85.4, "LDA": 56.2, "HSE06": 81.3}, {"member": "n = 1 (Hf31TiO64)", "r²SCAN+rVV10": 74.5, "r²SCAN": 110.6, "PBEsol": 80.2, "LDA": 54.5, "HSE06": 78.2}, {"member": "n = 2 (Hf30Ti2O64)", "note": "In every method the tetragonal cell has distorted with the cell's own period, and only 67 to 73% of the Hf and Zr that could have eight bonds keep them. That can halve its permittivity. In r²SCAN+rVV10 the tetragonal cell would deform if it were wholly free, so its permittivity is only that of a held cell. The other methods weren't tested for that.", "PBEsol": 50.3, "HSE06": 43.6}, {"member": "n = 3 (Hf29Ti3O64)", "note": "In every method the tetragonal cell has distorted with the cell's own period, and only 45 to 69% of the Hf and Zr that could have eight bonds keep them. That can halve its permittivity. In r²SCAN+rVV10 the tetragonal cell would deform if it were wholly free, so its permittivity is only that of a held cell. The other methods weren't tested for that. The tetragonal phase's ions don't respond linearly to fields of ±1 MV/cm in r²SCAN+rVV10, so its linear values may hold only for much smaller ones.", "PBEsol": 48.0, "HSE06": 46.1}, {"member": "n = 4 (Hf28Ti4O64)", "note": "In every method the tetragonal cell has distorted with the cell's own period, and only 32 to 54% of the Hf and Zr that could have eight bonds keep them. That can halve its permittivity. In r²SCAN+rVV10 the tetragonal cell would deform if it were wholly free, so its permittivity is only that of a held cell. The other methods weren't tested for that. The tetragonal phase's ions don't respond linearly to fields of ±1 MV/cm in r²SCAN+rVV10, so its linear values may hold only for much smaller ones. The tetragonal phase's atoms moved further after its cell was relaxed, which leaves a stress of 0.5 GPa in r²SCAN+rVV10.", "PBEsol": 48.9, "LDA": 35.1, "HSE06": 40.9}, {"member": "n = 6 (Hf26Ti6O64)", "note": "In every method the tetragonal cell has distorted with the cell's own period, and only 19 to 50% of the Hf and Zr that could have eight bonds keep them. That can halve its permittivity. In r²SCAN+rVV10 the tetragonal cell would deform if it were wholly free, so its permittivity is only that of a held cell. The other methods weren't tested for that.", "PBEsol": 39.5, "LDA": 42.2, "HSE06": 29.7}, {"member": "n = 8 (Hf24Ti8O64)", "note": "No value in r²SCAN+rVV10. It relaxed to a structure nearer to the polar phase."}, {"member": "n = 12 (Hf20Ti12O64)", "note": "No value in r²SCAN+rVV10. It relaxed to a structure nearer to the Pbcn phase."}]}, {"quantity": "the monoclinic phase's mean static permittivity", "methods_and_checks": ["DFT, for one domain at 0 K, from structures that the learned potential PET-MAD proposed. Each functional has its own relaxations. Against measurements, the static permittivity of stress-free cells in r²SCAN+rVV10 had errors of −31 to +145% (8 values) in HfO2 and its alloys and −11 to +27% (6 values) in ZrO2 and its alloys."], "members": [{"member": "n = 0 (Hf32O64)", "r²SCAN+rVV10": 17.3, "r²SCAN": 17.6, "PBEsol": 18.2, "LDA": 17.5, "HSE06": 17.0}, {"member": "n = 1 (Hf31TiO64)", "r²SCAN+rVV10": 17.9, "r²SCAN": 18.3, "PBEsol": 18.9, "LDA": 18.0, "HSE06": 17.7}, {"member": "n = 2 (Hf30Ti2O64)", "r²SCAN+rVV10": 18.5, "r²SCAN": 18.9, "PBEsol": 19.4, "LDA": 18.5, "HSE06": 18.4}, {"member": "n = 3 (Hf29Ti3O64)", "r²SCAN+rVV10": 19.0, "r²SCAN": 19.4, "PBEsol": 19.9, "LDA": 19.0, "HSE06": 18.9}, {"member": "n = 4 (Hf28Ti4O64)", "r²SCAN+rVV10": 19.8, "r²SCAN": 20.1, "PBEsol": 20.6, "LDA": 19.6, "HSE06": 19.6}, {"member": "n = 6 (Hf26Ti6O64)", "r²SCAN+rVV10": 20.4, "r²SCAN": 20.8, "PBEsol": 21.1, "LDA": 20.2, "HSE06": 20.6}, {"member": "n = 8 (Hf24Ti8O64)", "r²SCAN+rVV10": 21.8, "r²SCAN": 22.3, "PBEsol": 22.5, "LDA": 21.4, "HSE06": 22.4}, {"member": "n = 12 (Hf20Ti12O64)", "r²SCAN+rVV10": 23.5, "r²SCAN": 24.2, "PBEsol": 24.0, "LDA": 22.9, "HSE06": 23.8}], "agreement": {"margin": 0.2, "all methods": {"on_each_member's_sign": {"agree": 8, "disagree": 0}, "on_each_pair's_order": {"agree": 28, "disagree": 0}}, "r²SCAN against r²SCAN+rVV10": {"on_each_member's_sign": {"agree": 8, "disagree": 0}, "on_each_pair's_order": {"agree": 28, "disagree": 0}, "mean_difference": 0.425, "mean_absolute_difference_as_percent_of_the_mean_size": 2.1, "mean_absolute_difference_in_changes_between_members_as_percent_of_their_mean_size": 5.5}, "PBEsol against r²SCAN+rVV10": {"on_each_member's_sign": {"agree": 8, "disagree": 0}, "on_each_pair's_order": {"agree": 28, "disagree": 0}, "mean_difference": 0.8, "mean_absolute_difference_as_percent_of_the_mean_size": 4.0, "mean_absolute_difference_in_changes_between_members_as_percent_of_their_mean_size": 7.5}, "LDA against r²SCAN+rVV10": {"on_each_member's_sign": {"agree": 8, "disagree": 0}, "on_each_pair's_order": {"agree": 28, "disagree": 0}, "mean_difference": -0.138, "mean_absolute_difference_as_percent_of_the_mean_size": 1.1, "mean_absolute_difference_in_changes_between_members_as_percent_of_their_mean_size": 12.8}, "HSE06 against r²SCAN+rVV10": {"on_each_member's_sign": {"agree": 8, "disagree": 0}, "on_each_pair's_order": {"agree": 28, "disagree": 0}, "mean_difference": 0.025, "mean_absolute_difference_as_percent_of_the_mean_size": 1.3, "mean_absolute_difference_in_changes_between_members_as_percent_of_their_mean_size": 14.4}}}]}